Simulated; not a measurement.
{"formula": "BaCu2S2", "space_group": "Pnma", "property": "electric field gradients and quadrupole couplings", "method": {"name": "r²SCAN", "program": "dft", "known_error": "In our tests on 74 crystals, 83 quadrupole couplings of various elements lay typically 10% from the measured ones, and within 25% four times in five, though small ones can be far off."}, "notes": ["The gradients are for atoms at rest. Vzz is the tensor's principal value of largest size. A coupling is the size of eQVzz/h, for the isotope's tabulated quadrupole moment Q (Stone, IAEA, INDC(NDS)-0833, 2021). A site's number counts its element's sites in the structure's order.", "The remaining notes are on the crystal's structure and ground state.", "A real form can lie above another if it is made at high pressure or temperature. DFT can also misrank two forms, as r²SCAN puts rutile above anatase, and hcp Co above bcc.", "r²SCAN puts Cu's and Ag's filled d levels too high, so such a compound's gap is typically 0.6 to 1.1 eV too narrow, and can close."], "caution": "Some of these results are doubtful; see the notes after them.", "values": {"sites": {"Ba": {"Vzz_1e21_V_per_m2": -6.5, "asymmetry": 0.15, "isotope": "137Ba", "quadrupole_coupling_size_MHz": 37.1, "highest_NQR_line_MHz": 18.6}, "Cu1": {"Vzz_1e21_V_per_m2": -3.04, "asymmetry": 0.95, "Vzz_axis": "along b", "isotope": "63Cu", "quadrupole_coupling_size_MHz": 16.2, "highest_NQR_line_MHz": 9.23}, "Cu2": {"Vzz_1e21_V_per_m2": -0.92, "asymmetry": 0.86, "Vzz_axis": "towards a neighbouring S", "isotope": "63Cu", "quadrupole_coupling_size_MHz": 4.92, "highest_NQR_line_MHz": 2.75}, "S1": {"Vzz_1e21_V_per_m2": -3.74, "asymmetry": 0.66, "isotope": "33S", "quadrupole_coupling_size_MHz": 6.27, "highest_NQR_line_MHz": 3.35}, "S2": {"Vzz_1e21_V_per_m2": -6.64, "asymmetry": 0.99, "isotope": "33S", "quadrupole_coupling_size_MHz": 11.1, "highest_NQR_line_MHz": 6.41}}}, "structure": {"cell": {"a": 9.238, "b": 4.026, "c": 10.356}, "sites": [["Ba", "4c", 0.2394, 0.25, 0.1759], ["Cu", "4c", 0.0567, 0.25, 0.8858], ["Cu", "4c", 0.0828, 0.25, 0.4561], ["S", "4c", 0.3433, 0.25, 0.4586], ["S", "4c", 0.4814, 0.25, 0.8332]], "relaxed_in": "r²SCAN", "starting_structure": "a measured one from the Crystallography Open Database"}, "ground_state": {"method": "r²SCAN", "program": "dft", "energy_above_hull_meV_per_atom": 9, "magnetic_order": "none"}, "notes_on_the_results": {"notes": ["By Löwdin's projections, Cu1's d orbitals hold 9.80 electrons, and dxy + dx²−y² − (dxz + dyz)/2 − dz² is +0.01, with z along the axis of Vzz; Cu2's d orbitals hold 9.81 electrons, and dxy + dx²−y² − (dxz + dyz)/2 − dz² is 0.00, with z along the axis of Vzz. These counts move charge from anions to cations, so they compare only between sites with like neighbours, and to about 0.03 electron. A positive imbalance makes Vzz more positive, but uneven p orbitals, which aren't counted, often outweigh it.", "Where the asymmetry is near 1, Vzz's sign and axis say little.", "The remaining notes are on the crystal's structure and ground state.", "The crystal lies 9 meV per atom above another structure of this formula, one from our own calculations in space group P2_1/c."]}, "run_times": {"this_property": ["r²SCAN single point with electric field gradients (20 atoms, 96 k-points): 36 s on 4 vCPUs (AMD EPYC).", "r²SCAN single point (20 atoms, 96 k-points): 46 s on 4 vCPUs (AMD EPYC).", "Together these used 5.5 vCPU-minutes."]}}